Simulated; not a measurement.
{"formula": "BaSr3Pb2", "space_group": "Pmc2_1", "property": "refractive index and optical absorption", "method": {"name": "r²SCAN with spin–orbit coupling, by independent particles, with the shift that would give HSE06's gap without the coupling, and without excitons, local fields or phonons", "program": "dft", "known_error": "In our tests it missed 15 measured gaps of compounds of Tl, Pb or Bi by 0.4 eV on average, mostly too low, and eight refractive indices were 4% too high."}, "notes": ["Each transition is smeared by 0.1 eV, which limits how well an onset is placed.", "The remaining notes are on the crystal's structure and ground state.", "The ground state's two gaps alone don't show whether spin–orbit coupling has inverted the bands.", "Without spin–orbit coupling, the gap in r²SCAN of a compound of Pb, Bi or Po can be far wider than the real one, as it is in PbTe and Bi₂Te₃.", "With spin–orbit coupling a gap in r²SCAN is usually too narrow, unless the bands are inverted, so it needn't be nearer the real one than the gap without."], "caution": "Some of these results are doubtful; see the notes after them.", "values": {"refractive_index_at_long_wavelengths": 4.24, "electronic_permittivity": 18.0, "refractive_index_at_589_nm": 3.1, "refractive_index_at_589_nm_by_polarisation": {"along a": 3.1, "along b": 3.2, "along c": 3.04}, "birefringence_at_long_wavelengths": 0.296, "birefringence_at_589_nm": 0.161, "abbe_number": null, "onset_of_direct_absorption_at_1_per_μm_eV": 0.45, "onset_above_band_gap_eV": 0.24, "onset_of_direct_absorption_at_10_per_μm_eV": 1.09, "direct_absorption_at_589_nm_per_μm": 57, "efficiency_of_an_ideal_solar_cell_0.5_μm_thick_by_direct_absorption_percent": 1.8}, "structure": {"cell": {"a": 5.479, "b": 10.187, "c": 8.781}, "sites": [["Ba", "2a", 0, 0.0697, 0], ["Sr", "2a", 0, 0.3286, 0.3693], ["Sr", "2b", 0.5, 0.1781, 0.6703], ["Sr", "2b", 0.5, 0.4283, 0.0426], ["Pb", "2a", 0, 0.357, 0.7609], ["Pb", "2b", 0.5, 0.1474, 0.277]], "relaxed_in": "r²SCAN", "starting_structure": "a calculated one from the Alexandria database"}, "ground_state": {"method": "r²SCAN", "program": "dft", "energy_above_hull_meV_per_atom": 3, "magnetic_order": "none"}, "notes_on_the_results": {"notes": ["Every transition is moved down by 0.01 eV, which without the coupling would make the least direct gap 0.39 eV, as in HSE06. The coupling narrows r²SCAN's least direct gap by 0.17 eV, to 0.22 eV, which the shift makes 0.22 eV. It narrows r²SCAN's band gap by 0.17 eV, and the same change turns the 0.39 eV in HSE06 into 0.21 eV.", "Some polarisation reaches 1 per μm at 0.36 eV, and at 0.82 eV all of them do, a spread of 0.46 eV. By axis, it is first reached at 0.36 eV along a, 0.82 eV along b and 0.49 eV along c.", "Up to 7 eV, the mean ε₂, smoothed by 0.1 eV, has a peak of 20 at 1.6 eV.", "Light of 589 nm lies above the direct gap, so the index there is the real part of a complex one, which we haven't tested and which can change fast with the wavelength. The mean index doesn't rise from 656 nm to 486, where it is 3.61 and 2.62, so it has no Abbe number.", "Sunlight (AM1.5G) offers 69.0 mA/cm² above the band gap of 0.21 eV, of which a film 500 nm thick on a mirror, with no reflection at its front, absorbs 66.6. With only the radiative loss of a perfect absorber with that gap, a film's efficiency would be 1.8%.", "Without the coupling, by the same functional and shift, absorption would reach 1 per μm at 0.56 eV, which is 0.17 eV above its band gap of 0.39 eV; the spread between polarisations would be 0.57 eV; at 589 nm the absorption would be 63 per μm and the index 3.36; a film's efficiency would be 8.6%.", "The coupling could be strong enough here to have inverted the bands, which this crystal's symmetry wouldn't show. If it has, this isn't an ordinary insulator's spectrum.", "The onsets share the error of HSE06's gap. In our tests on 27 semiconductors to which it gave under 1 eV, HSE06 missed the measured gap by 0.2 eV on average."]}, "run_times": {"this_property": ["r²SCAN single point, 2 runs (12 atoms): 14 s (24 k-points) and 30 s (90 k-points) on 4 vCPUs (Intel Xeon).", "HSE06 single point with band energies (12 atoms, 45 k-points, bands at 9 k-points): 56 s on 32 vCPUs (Intel Xeon).", "r²SCAN+SOC single point with band energies (12 atoms, 45 k-points, with a search for the band edges over many further k-points): 22 s on 16 vCPUs (AMD EPYC).", "r²SCAN+SOC ground state and band symmetries (12 atoms, 96 k-points): 2.2 min on 16 vCPUs (AMD EPYC).", "r²SCAN+SOC single point with independent-particle optics (12 atoms, 108 k-points, 864-point k-mesh for the optics, 380 bands): 11 min on 16 vCPUs (AMD EPYC).", "r²SCAN single point with independent-particle optics (12 atoms, 108 k-points, 864-point k-mesh for the optics, 190 bands): 70 s on 16 vCPUs (AMD EPYC).", "r²SCAN single point with independent-particle optics (12 atoms, 72 k-points, 36-point k-mesh for the optics, 190 bands, k·p interpolation between the k-points): 2.4 min on 4 vCPUs (Intel Xeon).", "Together these used 4.6 vCPU-hours."]}}